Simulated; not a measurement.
{"property": "hyperfine couplings of a paramagnetic defect, as ESR and ENDOR would see them", "host": "4H-SiC", "formula": "SiC", "defect": "Tc on a site of Si", "symbol": "Tc_Si", "charge": 1, "spin_S": "1", "lies_on": "the quasi-cubic site of Si", "method": "Every coupling is calculated by DFT, and not measured, in the plane-wave PAW program VASP 6.6.1 (a patched build), with the tensors as in Szász, Hornos, Marsman and Gali (Phys. Rev. B 88, 075202). Each is under its method's name: the screened hybrid HSE06; DD-PBE0, an unscreened hybrid with a share of 1/ε∞ = 0.151 of exact exchange (with ε∞ from r²SCAN in our DFT code); the meta-GGA r²SCAN; or the GGA PBEsol. With less exact exchange a trapped carrier tends to spread further. The cell has 160 sites, on r²SCAN's lattice from our DFT code, with the Γ point alone, a cutoff of 400 eV and the PAW files C, Si_GW and Tc_sv_GW. The starting structure and the spin came from an earlier search over sites, shapes and spins, in r²SCAN and HSE06 in our DFT code. HSE06 relaxed it at that spin, aiming at forces under 0.05 eV/Å. Each method was then made self-consistent at that one structure and spin, from HSE06's orbitals. To show the one k-point's error, which is probably smaller in the hybrids, PBEsol was also run on a 2×2×2 Monkhorst–Pack mesh. The contact term includes VASP's perturbative term for the core's polarisation at C and Tc, which VASP finds with a GGA's potential in every method. It leaves out the frozen core's polarisation at Si. No zero-field splitting is given, since this method can't give one for spins on heavier atoms or on separate anions. The calculation is scalar-relativistic, with no spin–orbit coupling, and so has no g shift and no orbital term. It has no vibrations either. Nuclear spins, moments and abundances are from EasySpin's table, after Stone (IAEA INDC(NDS)-0658 and 0650).", "lab_check": "For transition-metal guests' own nuclei, the method missed its check against 28 measured couplings: HSE06's median error in a coupling's size was 39%, with 8 within 30%. DD-PBE0's was 39%, r²SCAN's 51% and PBEsol's 48%. Even the 16 d³ and d⁵ ions of V to Fe, which have little orbital moment, were all too small in size in HSE06, by 30 to 57%. The 5 d⁷ and d⁸ ions of Co, Ni and Cu, whose orbital term is left out, were all too large, by 15 to 216%. For nuclei other than transition-metal guests' own, the method passed its check against 73 measured couplings of 45 centres: HSE06's median error in a coupling's size was 7%, with 65 within 30%. DD-PBE0's was 7%, r²SCAN's 10% and PBEsol's 19%. HSE06's median error in 16 measured quadrupole couplings' sizes was 8%, and 58 of 71 centres had the point group of their source's model. Signs weren't checked, and many of the measured values were read from abstracts or from others' tables. Another 8 measured centres have no finished calculation.", "known_error": "In tests in HSE06 on a few centres, the largest coupling of the atom with the most spin changed by up to 7% in a cell twice as large (5 centres, in SiC, AlN, Si₃N₄ and HfO₂), by up to 3% with a higher cutoff and finer grids (9 centres), and by under 1% when relaxed further (10). In the first two of those tests, weaker couplings changed by up to 11% and 6%. All of those were at the Γ point. For five more centres in smaller cells of InGaZnO₄, In₂O₃ and ZnO, three of them at a mean-value point, the higher cutoff and finer grids changed none by over 4%. In narrower gaps the spin reaches further, and the errors are larger: for Se⁺ in Si, in PBEsol, 512 sites on a mesh changed the nearest Si's coupling by about 20%, and a weaker one by over a factor of two. Each PAW file was tested on a few small radicals or free ions, against all-electron X2C in PySCF in the same functional, with the coupling's operator by our own code. Each isotope below has VASP's error in a for the worst test with s-like spin, and for the worst with pure p or d spin, whose a comes from polarisation alone, where there was such a test. Those errors are percentages of the all-electron HSE06 value, and a positive one lies on the side away from zero. With p or d spin, much of r²SCAN's and PBEsol's difference from HSE06 in a is this error in the core's treatment, so b and the atoms' spins compare the functionals more fairly. The field gradients weren't tested in that way. Quadrupole couplings of B, Zn, Ga, Ge and In may be somewhat off. Searching 47 defects again, with three times the random moves, found a state that was over 0.1 eV lower at 5 of their 154 stable charges (3%), all in oxides.", "definitions": "Couplings are for H = S·A·I, with the state's whole spin S, and include the sign of the isotope's magnetic moment. The isotropic part a is the contact term. The axial part b is half of the dipolar principal value of largest size, so an axial tensor has a + 2b along its axis and a − b across it. At g = 2, 28.0 MHz splits a line by 1 mT. Vzz is the electric field gradient's principal value of largest size, and η is |Vxx − Vyy|/|Vzz|. In the methods other than HSE06, b and Vzz are from the principal values whose axes lie nearest to HSE06's. An atom's spin is the net spin, in electrons, of all the space that is nearer to it than to any other atom, so a vacancy's is shared among its neighbours. The parts by angular momentum are those within its PAW sphere, which misses much of a diffuse orbital and can take in some of a neighbour's. Places are in Å from the defect's middle. They and the axes are in the Cartesian frame of the primitive cell below. A small v is a vacancy.", "notes": ["Spin lies in the d shell of Tc. Except in high-spin d⁵ and octahedral d³, the missing orbital term can change its couplings by up to a factor of three, or even their sign."], "structure_in_HSE06": {"in_words": "One Tc lies on a 4-fold site of Si, with 4 C at 1.97 to 1.99 Å.", "atoms_as_element_x_y_z_spin": ["Tc 0.00 0.00 0.00 1.57", "C 0.01 -1.87 -0.60 0.02", "C -1.62 0.94 -0.60 0.02", "C 1.62 0.94 -0.60 0.02", "C 0.00 0.00 1.99 0.03"]}, "spin_on_all_atoms_by_element": {"HSE06": {"C": 0.17, "Si": 0.26, "Tc": 1.57}, "DD-PBE0": {"C": 0.22, "Si": 0.28, "Tc": 1.5}, "r²SCAN": {"C": 0.22, "Si": 0.28, "Tc": 1.5}, "PBEsol": {"C": 0.34, "Si": 0.31, "Tc": 1.35}, "PBEsol on the mesh": {"C": 0.34, "Si": 0.31, "Tc": 1.35}}, "isotopes": {"⁹⁹Tc": {"I": "9/2", "γ/2π_MHz/T": 9.629, "Q_barn": -0.129, "natural_abundance_percent": 0.0, "tests_on_radicals": {"with pure d spin": {"all_electron_a_in_HSE06_MHz": -621, "VASP's_error_percent": {"HSE06": 1, "r²SCAN": 2, "PBEsol": 0}}}}, "²⁹Si": {"I": "1/2", "γ/2π_MHz/T": -8.465, "natural_abundance_percent": 4.6832, "tests_on_radicals": {"with s-like spin": {"all_electron_a_in_HSE06_MHz": -416, "VASP's_error_percent": {"HSE06": 1, "r²SCAN": -5, "PBEsol": 2}}, "with pure p spin": {"all_electron_a_in_HSE06_MHz": -145, "VASP's_error_percent": {"HSE06": 3, "r²SCAN": -15, "PBEsol": 8}}, "VASP's_error_in_b_in_HSE06_percent": -1}}, "¹³C": {"I": "1/2", "γ/2π_MHz/T": 10.708, "natural_abundance_percent": 1.07, "tests_on_radicals": {"with s-like spin": {"all_electron_a_in_HSE06_MHz": 288, "VASP's_error_percent": {"HSE06": 1, "r²SCAN": 9, "PBEsol": 5}}, "with pure p spin": {"all_electron_a_in_HSE06_MHz": 83.2, "VASP's_error_percent": {"HSE06": 5, "r²SCAN": 40, "PBEsol": 19}}, "VASP's_error_in_b_in_HSE06_percent": 3}}}, "about_the_shells": "No symmetry was imposed on the runs. The approximate point group has those of the crystal's operations that keep the nearby atoms within 0.07 Å (0.2 Å in a flexible network, if its bonds match), and the main spins and their couplings within 15%, in HSE06 or on a mesh if one was run. Spins and tensors are averaged over it, since the supercell and its k-point often have less symmetry than the defect. Where they split like nuclei by more than that, the group found is too low. A shell is the nuclei of one element that lie about as far from the defect's middle and whose principal values match within about 5% of the largest, by symmetry or by chance. Its values are their mean, and its place, neighbours and axis are those of one of them. Only the defect's own atoms, those with the most spin and the most strongly coupled are given, and none that lies nearly as close to the defect's image in the next cell. The values are for one frozen structure, whose spin can be gathered on fewer atoms than ESR finds. A real centre that hops or tunnels between like distortions shows their average, and one on another of the host's sites may differ.", "approximate_point_group": "C3v", "shells": [{"nucleus": "⁹⁹Tc", "count": 1, "role": "the defect's own and the one with the most spin in HSE06", "place_Å": "0.00 0.00 0.00", "neighbours": "4 C at 1.97 to 1.99 Å", "spin_on_each_atom": {"HSE06": 1.572, "DD-PBE0": 1.505, "r²SCAN": 1.496, "PBEsol": 1.352, "PBEsol on the mesh": 1.349}, "spin_in_its_sphere_in_HSE06": {"s": 0.01, "p": -0.006, "d": 1.46, "f": -0.001}, "isotropic_a_MHz": {"HSE06": -223, "DD-PBE0": -210, "r²SCAN": -216, "PBEsol": -141, "PBEsol on the mesh": -141}, "core's_part_of_a_in_HSE06_MHz": -70.7, "axial_b_MHz": {"HSE06": 9.47, "DD-PBE0": 9.29, "r²SCAN": 8.48, "PBEsol": 8.89, "PBEsol on the mesh": 8.95}, "principal_values_in_HSE06_MHz": [-232, -232, -204], "axis_of_b_in_HSE06": "0.00 0.00 1.00", "quadrupole_coupling_eQVzz/h_MHz": {"HSE06": -6.35, "DD-PBE0": -6.69, "r²SCAN": -6.89, "PBEsol": -7.53, "PBEsol on the mesh": -6.89}, "η_in_HSE06": 0.0}, {"nucleus": "²⁹Si", "count": 3, "place_Å": "0.00 -1.80 -2.51", "from_the_nearest_atom_with_the_most_spin_Å": 3.09, "neighbours": "4 C at 1.87 to 1.91 Å", "spin_on_each_atom": {"HSE06": 0.019, "DD-PBE0": 0.02, "r²SCAN": 0.021, "PBEsol": 0.022, "PBEsol on the mesh": 0.022}, "spin_in_its_sphere_in_HSE06": {"s": 0.005, "p": 0.011, "d": 0.001}, "isotropic_a_MHz": {"HSE06": -22.4, "DD-PBE0": -23.0, "r²SCAN": -24.7, "PBEsol": -24.9, "PBEsol on the mesh": -24.7}, "axial_b_MHz": {"HSE06": -2.16, "DD-PBE0": -2.21, "r²SCAN": -2.2, "PBEsol": -2.26, "PBEsol on the mesh": -2.32}, "principal_values_in_HSE06_MHz": [-26.7, -20.4, -20.0], "axis_of_b_in_HSE06": "0.00 0.17 0.99"}, {"nucleus": "²⁹Si", "count": 9, "place_Å": "0.00 1.81 2.58", "from_the_nearest_atom_with_the_most_spin_Å": 3.15, "neighbours": "4 C at 1.88 to 1.90 Å", "spin_on_each_atom": {"HSE06": 0.019, "DD-PBE0": 0.02, "r²SCAN": 0.021, "PBEsol": 0.022, "PBEsol on the mesh": 0.022}, "spin_in_its_sphere_in_HSE06": {"s": 0.004, "p": 0.011}, "isotropic_a_MHz": {"HSE06": -19.5, "DD-PBE0": -19.9, "r²SCAN": -21.6, "PBEsol": -21.3, "PBEsol on the mesh": -19.9}, "axial_b_MHz": {"HSE06": -1.99, "DD-PBE0": -2.04, "r²SCAN": -2.05, "PBEsol": -2.12, "PBEsol on the mesh": -2.13}, "principal_values_in_HSE06_MHz": [-23.5, -17.6, -17.4], "axis_of_b_in_HSE06": "0.00 0.91 0.43"}, {"nucleus": "¹³C", "count": 1, "place_Å": "0.00 0.00 1.99", "from_the_nearest_atom_with_the_most_spin_Å": 1.99, "neighbours": "3 Si at 1.90 Å and 1 Tc at 1.99 Å", "spin_on_each_atom": {"HSE06": 0.033, "DD-PBE0": 0.042, "r²SCAN": 0.042, "PBEsol": 0.061, "PBEsol on the mesh": 0.059}, "spin_in_its_sphere_in_HSE06": {"s": -0.004, "p": -0.003}, "isotropic_a_MHz": {"HSE06": -13.6, "DD-PBE0": -12.4, "r²SCAN": -8.69, "PBEsol": -9.54, "PBEsol on the mesh": -9.76}, "core's_part_of_a_in_HSE06_MHz": -0.13, "axial_b_MHz": {"HSE06": -1.15, "DD-PBE0": -1.09, "r²SCAN": -1.03, "PBEsol": -1.01, "PBEsol on the mesh": -0.98}, "principal_values_in_HSE06_MHz": [-15.9, -12.5, -12.5], "axis_of_b_in_HSE06": "0.00 0.00 1.00"}, {"nucleus": "¹³C", "count": 3, "place_Å": "0.01 -1.87 -0.60", "from_the_nearest_atom_with_the_most_spin_Å": 1.97, "neighbours": "3 Si at 1.89 to 1.91 Å and 1 Tc at 1.97 Å", "spin_on_each_atom": {"HSE06": 0.025, "DD-PBE0": 0.034, "r²SCAN": 0.033, "PBEsol": 0.052, "PBEsol on the mesh": 0.053}, "spin_in_its_sphere_in_HSE06": {"s": -0.004, "p": -0.007}, "isotropic_a_MHz": {"HSE06": -12.5, "DD-PBE0": -11.4, "r²SCAN": -8.34, "PBEsol": -8.7, "PBEsol on the mesh": -8.65}, "core's_part_of_a_in_HSE06_MHz": 0.4, "axial_b_MHz": {"HSE06": -1.27, "DD-PBE0": -1.14, "r²SCAN": -1.12, "PBEsol": -0.92, "PBEsol on the mesh": -0.99}, "principal_values_in_HSE06_MHz": [-15.1, -11.7, -10.8], "axis_of_b_in_HSE06": "0.00 0.95 0.30"}, {"nucleus": "¹³C", "count": 3, "place_Å": "0.00 1.78 4.47", "from_the_nearest_atom_with_the_most_spin_Å": 4.81, "neighbours": "4 Si at 1.88 to 1.89 Å", "spin_on_each_atom": {"HSE06": 0.004, "DD-PBE0": 0.005, "r²SCAN": 0.005, "PBEsol": 0.006, "PBEsol on the mesh": 0.007}, "spin_in_its_sphere_in_HSE06": {"p": 0.002}, "isotropic_a_MHz": {"HSE06": 1.1, "DD-PBE0": 1.19, "r²SCAN": 1.45, "PBEsol": 1.38, "PBEsol on the mesh": 1.39}, "core's_part_of_a_in_HSE06_MHz": -0.19, "axial_b_MHz": {"HSE06": 0.36, "DD-PBE0": 0.39, "r²SCAN": 0.41, "PBEsol": 0.46, "PBEsol on the mesh": 0.47}, "principal_values_in_HSE06_MHz": [1.83, 0.76, 0.73], "axis_of_b_in_HSE06": "0.00 0.49 0.87"}, {"nucleus": "¹³C", "count": 6, "place_Å": "-1.54 -2.67 -3.10", "from_the_nearest_atom_with_the_most_spin_Å": 4.38, "neighbours": "4 Si at 1.87 to 1.89 Å", "spin_on_each_atom": {"HSE06": 0.004, "DD-PBE0": 0.004, "r²SCAN": 0.004, "PBEsol": 0.005, "PBEsol on the mesh": 0.005}, "spin_in_its_sphere_in_HSE06": {"p": 0.002}, "isotropic_a_MHz": {"HSE06": 1.01, "DD-PBE0": 1.04, "r²SCAN": 1.23, "PBEsol": 1.11, "PBEsol on the mesh": 1.03}, "core's_part_of_a_in_HSE06_MHz": -0.16, "axial_b_MHz": {"HSE06": 0.36, "DD-PBE0": 0.38, "r²SCAN": 0.39, "PBEsol": 0.41, "PBEsol on the mesh": 0.42}, "principal_values_in_HSE06_MHz": [1.73, 0.68, 0.61], "axis_of_b_in_HSE06": "0.49 0.44 0.75"}, {"nucleus": "¹³C", "count": 1, "place_Å": "0.00 0.00 -3.08", "from_the_nearest_atom_with_the_most_spin_Å": 3.08, "neighbours": "4 Si at 1.89 to 1.92 Å", "spin_on_each_atom": {"HSE06": -0.004, "DD-PBE0": -0.004, "r²SCAN": -0.005, "PBEsol": -0.003, "PBEsol on the mesh": -0.003}, "spin_in_its_sphere_in_HSE06": {"p": -0.003}, "isotropic_a_MHz": {"HSE06": -1.0, "DD-PBE0": -0.86, "r²SCAN": -1.38, "PBEsol": -0.74, "PBEsol on the mesh": -0.78}, "core's_part_of_a_in_HSE06_MHz": 0.3, "axial_b_MHz": {"HSE06": 0.62, "DD-PBE0": 0.6, "r²SCAN": 0.59, "PBEsol": 0.55, "PBEsol on the mesh": 0.55}, "principal_values_in_HSE06_MHz": [-1.62, -1.62, 0.24], "axis_of_b_in_HSE06": "0.00 0.00 1.00"}], "agreement_between_methods": {"about": "Each is against HSE06. The overlap is 1 − Σ|s − s′|/Σ(|s| + |s′|) over all atoms, and is 1 where their spins are the same. The counts and the mean are over the shells above that have a principal value of 5 MHz or more in HSE06, and the mean is of the changes' sizes, in the principal value whose axis lies nearest to that of HSE06's largest.", "DD-PBE0": {"overlap_of_the_atoms'_spins": 0.97, "shells_with_the_same_sign_of_a": "5 of 5", "same_strongest_shell": true, "mean_change_in_the_largest_principal_value_percent": 6}, "r²SCAN": {"overlap_of_the_atoms'_spins": 0.96, "shells_with_the_same_sign_of_a": "5 of 5", "same_strongest_shell": true, "mean_change_in_the_largest_principal_value_percent": 17}, "PBEsol": {"overlap_of_the_atoms'_spins": 0.89, "shells_with_the_same_sign_of_a": "5 of 5", "same_strongest_shell": true, "mean_change_in_the_largest_principal_value_percent": 22}}, "host_crystal": {"space_group": "P6_3mc", "primitive_cell_Å": ["3.0779 0.0000 0.0000", "-1.5390 2.6655 0.0000", "0.0000 0.0000 10.0772"], "supercell_matrix": [[0, 4, 0], [2, -1, -1], [-5, -2, 0]], "nearest_image_Å": 12.3}, "run_times": ["a rough start in PBEsol or PBEsol+U, an HSE06 relaxation, and the couplings in HSE06 and then in the three other methods, and in PBEsol on a mesh, in VASP (160 atoms): 3,435 s on 16 vCPUs (AMD EPYC)."]}